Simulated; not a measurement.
{"formula": "Sr3Ir2Ga9", "space_group": "Immm", "property": "optical response and colour of a metal", "method": {"name": "r²SCAN", "program": "dft", "known_error": "In our tests on 21 metals, its reflectance near 633 nm missed the measured one by 4 percentage points in the median, but by 19 to 28 in copper, TiN and AuAl₂, and in an earlier test by 38 in VN."}, "notes": ["The spectrum is that of independent particles, without local fields or spin–orbit coupling. The free electrons' damping isn't calculated, but taken as 0.1 eV. The transitions between bands are smeared by 0.1 eV, and their lifetimes, which would smooth peaks and dips, are left out.", "A reflectance is a flat surface's at normal incidence, and the colour is that of its mirror reflection in daylight. They and ε are means over polarisations. The film is free-standing and has that mean ε, and the sunlight is AM1.5G. The sphere is far smaller than the wavelength, and a value for a range is a mean over photon energy.", "The lowest plasmon is taken as the first energy at which ε₁ rises through zero with an ε₂ under 2, or under 5 if that zero is sharp. The strongest peak of energy loss can lie far higher. Over 8 eV ε₁ often grazes zero, so the plasmon can be many eV wide, and another zero could have counted. Its energy hasn't been tested against measurement."], "structure": {"cell": {"a": 4.311, "b": 10.441, "c": 12.706}, "sites": [["Sr", "2a", 0, 0, 0], ["Sr", "4i", 0, 0, 0.3181], ["Ir", "4h", 0, 0.2394, 0.5], ["Ga", "2d", 0.5, 0, 0.5], ["Ga", "8l", 0, 0.2859, 0.1145], ["Ga", "8l", 0, 0.3479, 0.3247]], "relaxed_in": "r²SCAN", "starting_structure": "a calculated one from the Alexandria database"}, "values": {"unscreened_plasma_energy_of_free_electrons_eV": 3.28, "least_unscreened_plasma_energy_over_polarisations_eV": 2.32, "polarisation_of_plasmon_and_onset": "along a", "lowest_plasmon_eV": 13.41, "interband_onset_eV": null, "reflectance_percent": {"450 nm": 49, "550 nm": 52, "633 nm": 54, "650 nm": 54}, "permittivity_at_633_nm": {"ε1": -0.74, "ε2": 20}, "interband_ε2": {"0.5 eV": 46, "0.75 eV": 35, "1 eV": 31, "1.25 eV": 30, "1.5 eV": 28, "2 eV": 20, "3 eV": 14, "5 eV": 7.2}, "plasmonic_quality_−ε1/ε2_at_633_nm": 0.04, "colour_CIELAB": {"L*": 77, "a*": 1, "b*": 3, "C*": 3}, "sunlight_absorbed_by_an_opaque_piece_percent": 43, "daylight_through_a_10_nm_film_percent": 26, "width_of_hyperbolic_range_eV": 0.0, "absorption_of_a_small_sphere_in_water_um2_per_um3": {"400 to 700 nm": 17, "700 to 1350 nm": 5.2}, "mean_interband_ε2_from_800_to_2500_nm": 33}, "ground_state": {"method": "r²SCAN", "program": "dft", "energy_above_hull_meV_per_atom": 91, "magnetic_order": "none"}, "notes_on_the_results": {"notes": ["The free electrons' plasma energy is 3.28 eV (4.3 along a, 3.0 along b and 2.3 along c). The plasmon is given for light polarised along a, where the crystal conducts best. That polarisation's ε₁ first rises through zero at 1.09 eV, but with an ε₂ of 23 that is too damped to count as a plasmon. The lowest zero that is sharp, or has little loss, is the plasmon at 13.41 eV.", "For light polarised along a, the ε₂ of the transitions between bands is already over 1 at 0.3 eV, the lowest energy that is looked at, so no onset is given. A clear window, in which it stays under 1 just above the plasmon, is looked for only where the plasmon lies under 5 eV.", "At 633 nm, by axis, ε is −1.7 + 16i along a, 0.19 + 17i along b and −0.70 + 27i along c. Depending on the polarisation, it reflects 52% along a, 51% along b and 59% along c, a contrast of 8 points.", "The absorption of a small sphere of it in water has no strong, clear peak between 0.5 and 5 eV, but rises to 73 μm² per μm³ by 5 eV. The sphere's plasmon needs ε₁ near −3.5 and a small ε₂.", "From 0.35 eV to 1.98 eV, ε₁ is negative for one polarisation and positive for another, and that is the widest of several such stretches. But to count as hyperbolic it has to be larger in size than ε₂ in both, and no such range is 0.05 eV wide. Within that stretch it comes nearest at 0.68 eV, where ε is −21 + 29i along a, −16 + 54i along b and 26 + 37i along c."]}, "run_times": {"this_property": ["r²SCAN single point with independent-particle optics (14 atoms, 288 k-points, 144-point k-mesh for the optics, 199 bands, k·p interpolation between the k-points): 54 s on 16 vCPUs (AMD EPYC)."]}}